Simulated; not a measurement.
{"series": "The ions of CrX4, in the gas", "what_changes": "the ligand X", "about": "These values are gathered from the members' own records, and the series may have further members that aren't given here. A pair of members is compared in the methods that have both. The methods disagree on it if two put it in opposite orders, each by more than any stated margin, and it's otherwise too close to tell if one is within that margin. Signs are counted likewise. A percentage is null where the mean size is within the margin. Agreement between methods doesn't show that they're right.", "quantities": [{"quantity": "the vertical ionisation energy, in eV", "methods_and_checks": ["Single points in PySCF, in a triple-zeta basis with diffuse functions (quadruple zeta for CCSD(T)), on ωB97X-D3(BJ) structures, with a shared spin–orbit shift and, unless the value is vertical, zero-point energy. A member may never have been made. The check that follows covers only the members that are marked as within it. On 24 measured vertical ionisation energies of transition metals' compounds (d⁰ and d¹⁰ halides and oxides, metallocenes and two carbonyls), ωB97M-V is off by a mean of 0.22 eV (2.3%), which passes the limit of 5% that was set beforehand, as do its trends."], "members": [{"member": "CrF4 (X = F)", "note": "ωB97M-V is 0.53 eV from CCSD(T) for this value, so the main value is unsure. CCSD(T) is unsure, since its triples move it by 1.58 eV for this value.", "ωB97M-V": 12.62, "PBE0-D3(BJ)": 12.42, "r²SCAN-D4": 11.61, "B2GP-PLYP-D3(BJ)": 11.77, "CCSD(T)": 12.09}, {"member": "CrCl4 (X = Cl)", "note": "ωB97M-V is 0.61 eV from CCSD(T) for this value, so the main value is unsure. CCSD(T) is unsure, since its triples move it by 1.06 eV for this value. Its own record has more doubts.", "ωB97M-V": 10.78, "PBE0-D3(BJ)": 10.47, "r²SCAN-D4": 9.9, "B2GP-PLYP-D3(BJ)": 10.36, "CCSD(T)": 10.17}, {"member": "CrBr4 (X = Br)", "note": "ωB97M-V is 0.50 eV from CCSD(T) for this value, so the main value is unsure. CCSD(T) is unsure, since its triples move it by 0.68 eV for this value. Its own record has more doubts.", "ωB97M-V": 10.19, "PBE0-D3(BJ)": 9.8, "r²SCAN-D4": 9.29, "B2GP-PLYP-D3(BJ)": 10.95, "CCSD(T)": 9.68}], "agreement": {"margin": 0.05, "all methods": {"on_each_member's_sign": {"agree": 3, "disagree": 0}, "on_each_pair's_order": {"agree": 2, "disagree": 1}}, "PBE0-D3(BJ) against ωB97M-V": {"on_each_member's_sign": {"agree": 3, "disagree": 0}, "on_each_pair's_order": {"agree": 3, "disagree": 0}, "mean_difference": -0.3, "mean_absolute_difference_as_percent_of_the_mean_size": 2.7, "mean_absolute_difference_in_changes_between_members_as_percent_of_their_mean_size": 7.8}, "r²SCAN-D4 against ωB97M-V": {"on_each_member's_sign": {"agree": 3, "disagree": 0}, "on_each_pair's_order": {"agree": 3, "disagree": 0}, "mean_difference": -0.93, "mean_absolute_difference_as_percent_of_the_mean_size": 8.3, "mean_absolute_difference_in_changes_between_members_as_percent_of_their_mean_size": 5.3}, "B2GP-PLYP-D3(BJ) against ωB97M-V": {"on_each_member's_sign": {"agree": 3, "disagree": 0}, "on_each_pair's_order": {"agree": 2, "disagree": 1}, "mean_difference": -0.17, "mean_absolute_difference_as_percent_of_the_mean_size": 6.0, "mean_absolute_difference_in_changes_between_members_as_percent_of_their_mean_size": 66.3}, "CCSD(T) against ωB97M-V": {"on_each_member's_sign": {"agree": 3, "disagree": 0}, "on_each_pair's_order": {"agree": 3, "disagree": 0}, "mean_difference": -0.55, "mean_absolute_difference_as_percent_of_the_mean_size": 4.9, "mean_absolute_difference_in_changes_between_members_as_percent_of_their_mean_size": 4.1}}}, {"quantity": "the adiabatic ionisation energy, in eV", "methods_and_checks": ["Single points in PySCF, in a triple-zeta basis with diffuse functions (quadruple zeta for CCSD(T)), on ωB97X-D3(BJ) structures, with a shared spin–orbit shift and, unless the value is vertical, zero-point energy. A member may never have been made. Each ion has the lowest form that any start reached. Other isomers weren't searched for, and may lie lower. The check that follows covers only the members that are marked as within it. On 23 measured adiabatic ionisation energies of transition metals' compounds (small oxides, carbonyls, Cp compounds and three monofluorides), ωB97M-V is off by a mean of 0.22 eV (2.9%), which passes the limit of 5% that was set beforehand, as do its trends."], "members": [{"member": "CrF4 (X = F)", "note": "ωB97M-V is 0.37 eV from CCSD(T) for this value, so the main value is unsure. CCSD(T) is unsure, since its triples move it by 1.22 eV for this value.", "ωB97M-V": 12.22, "PBE0-D3(BJ)": 12.03, "r²SCAN-D4": 11.38, "B2GP-PLYP-D3(BJ)": 11.55, "CCSD(T)": 11.85}, {"member": "CrCl4 (X = Cl)", "note": "ωB97M-V is 0.61 eV from CCSD(T) for this value, so the main value is unsure. CCSD(T) is unsure, since its triples move it by 1.03 eV for this value. Its own record has more doubts.", "ωB97M-V": 10.6, "PBE0-D3(BJ)": 10.33, "r²SCAN-D4": 9.86, "B2GP-PLYP-D3(BJ)": 9.62, "CCSD(T)": 9.99}, {"member": "CrBr4 (X = Br)", "note": "ωB97M-V is 0.59 eV from CCSD(T) for this value, so the main value is unsure. CCSD(T) is unsure, since its triples move it by 0.86 eV for this value. Its own record has more doubts.", "ωB97M-V": 10.07, "PBE0-D3(BJ)": 9.75, "r²SCAN-D4": 9.3, "B2GP-PLYP-D3(BJ)": 9.61, "CCSD(T)": 9.48}], "agreement": {"margin": 0.05, "all methods": {"on_each_member's_sign": {"agree": 3, "disagree": 0}, "on_each_pair's_order": {"agree": 2, "disagree": 0, "too_close_to_tell": 1}}, "PBE0-D3(BJ) against ωB97M-V": {"on_each_member's_sign": {"agree": 3, "disagree": 0}, "on_each_pair's_order": {"agree": 3, "disagree": 0}, "mean_difference": -0.26, "mean_absolute_difference_as_percent_of_the_mean_size": 2.4, "mean_absolute_difference_in_changes_between_members_as_percent_of_their_mean_size": 6.0}, "r²SCAN-D4 against ωB97M-V": {"on_each_member's_sign": {"agree": 3, "disagree": 0}, "on_each_pair's_order": {"agree": 3, "disagree": 0}, "mean_difference": -0.783, "mean_absolute_difference_as_percent_of_the_mean_size": 7.1, "mean_absolute_difference_in_changes_between_members_as_percent_of_their_mean_size": 4.7}, "B2GP-PLYP-D3(BJ) against ωB97M-V": {"on_each_member's_sign": {"agree": 3, "disagree": 0}, "on_each_pair's_order": {"agree": 2, "disagree": 0, "too_close_to_tell": 1}, "mean_difference": -0.703, "mean_absolute_difference_as_percent_of_the_mean_size": 6.4, "mean_absolute_difference_in_changes_between_members_as_percent_of_their_mean_size": 24.2}, "CCSD(T) against ωB97M-V": {"on_each_member's_sign": {"agree": 3, "disagree": 0}, "on_each_pair's_order": {"agree": 3, "disagree": 0}, "mean_difference": -0.523, "mean_absolute_difference_as_percent_of_the_mean_size": 4.8, "mean_absolute_difference_in_changes_between_members_as_percent_of_their_mean_size": 11.2}}}, {"quantity": "the adiabatic electron affinity, in eV", "methods_and_checks": ["Single points in PySCF, in a triple-zeta basis with diffuse functions (quadruple zeta for CCSD(T)), on ωB97X-D3(BJ) structures, with a shared spin–orbit shift and, unless the value is vertical, zero-point energy. A member may never have been made. Each ion has the lowest form that any start reached. Other isomers weren't searched for, and may lie lower. The check that follows covers only the members that are marked as within it. On 36 measured adiabatic electron affinities of transition metals' compounds (mostly oxides and carbonyls, with only two halides), ωB97M-V is off by a mean of 0.20 eV (9.8%), which passes the limit of 12% that was set beforehand, as do its trends."], "members": [{"member": "CrF4 (X = F)", "note": "CCSD(T) is unsure, since its triples move it by 0.68 eV for this value.", "ωB97M-V": 3.47, "PBE0-D3(BJ)": 3.23, "r²SCAN-D4": 2.76, "B2GP-PLYP-D3(BJ)": 3.36, "CCSD(T)": 3.43}, {"member": "CrCl4 (X = Cl)", "note": "ωB97M-V is 0.39 eV from CCSD(T) for this value, so the main value is unsure. CCSD(T) is unsure, since its triples move it by 0.85 eV for this value.", "ωB97M-V": 4.32, "PBE0-D3(BJ)": 4.02, "r²SCAN-D4": 3.59, "B2GP-PLYP-D3(BJ)": 3.69, "CCSD(T)": 3.93}, {"member": "CrBr4 (X = Br)", "note": "ωB97M-V is 0.44 eV from CCSD(T) for this value, so the main value is unsure. CCSD(T) is unsure, since its triples move it by 0.82 eV for this value. Its own record has more doubts.", "ωB97M-V": 4.38, "PBE0-D3(BJ)": 4.06, "r²SCAN-D4": 3.62, "B2GP-PLYP-D3(BJ)": 3.62, "CCSD(T)": 3.94}], "agreement": {"margin": 0.05, "all methods": {"on_each_member's_sign": {"agree": 3, "disagree": 0}, "on_each_pair's_order": {"agree": 2, "disagree": 1}}, "PBE0-D3(BJ) against ωB97M-V": {"on_each_member's_sign": {"agree": 3, "disagree": 0}, "on_each_pair's_order": {"agree": 2, "disagree": 0, "too_close_to_tell": 1}, "mean_difference": -0.287, "mean_absolute_difference_as_percent_of_the_mean_size": 7.1, "mean_absolute_difference_in_changes_between_members_as_percent_of_their_mean_size": 8.8}, "r²SCAN-D4 against ωB97M-V": {"on_each_member's_sign": {"agree": 3, "disagree": 0}, "on_each_pair's_order": {"agree": 2, "disagree": 0, "too_close_to_tell": 1}, "mean_difference": -0.733, "mean_absolute_difference_as_percent_of_the_mean_size": 18.1, "mean_absolute_difference_in_changes_between_members_as_percent_of_their_mean_size": 5.5}, "B2GP-PLYP-D3(BJ) against ωB97M-V": {"on_each_member's_sign": {"agree": 3, "disagree": 0}, "on_each_pair's_order": {"agree": 2, "disagree": 1}, "mean_difference": -0.5, "mean_absolute_difference_as_percent_of_the_mean_size": 12.3, "mean_absolute_difference_in_changes_between_members_as_percent_of_their_mean_size": 71.4}, "CCSD(T) against ωB97M-V": {"on_each_member's_sign": {"agree": 3, "disagree": 0}, "on_each_pair's_order": {"agree": 2, "disagree": 0, "too_close_to_tell": 1}, "mean_difference": -0.29, "mean_absolute_difference_as_percent_of_the_mean_size": 7.1, "mean_absolute_difference_in_changes_between_members_as_percent_of_their_mean_size": 44.0}}}, {"quantity": "the peak of the total cross section for ionisation by electrons, in Å²", "methods_and_checks": ["The binary-encounter-Bethe (BEB) model, on PySCF's Hartree–Fock orbitals with its threshold moved to DFT's ionisation energy, or on G₀W₀'s levels from ωB97X-D3(BJ). Both have core potentials beyond Ne. On 1 measured peak cross section of a transition metal's compound, BEB on Hartree–Fock's levels is off by 0.30 Å² (2.0%), but that is too few to judge."], "members": [{"member": "CrF4 (X = F)", "BEB on Hartree–Fock's levels": 6.36, "BEB on G₀W₀'s levels": 7.86}, {"member": "CrCl4 (X = Cl)", "BEB on Hartree–Fock's levels": 14.3, "BEB on G₀W₀'s levels": 16.4}, {"member": "CrBr4 (X = Br)", "note": "In the reference determinant of B2GP-PLYP-D3(BJ), CrBr4 is a mixture of spins (⟨S²⟩ is 2.25, against 2.00 for a pure triplet), which makes B2GP-PLYP-D3(BJ) less sure.", "BEB on Hartree–Fock's levels": 17.6, "BEB on G₀W₀'s levels": 20.0}], "agreement": {"BEB on G₀W₀'s levels against BEB on Hartree–Fock's levels": {"on_each_member's_sign": {"agree": 3, "disagree": 0}, "on_each_pair's_order": {"agree": 3, "disagree": 0}, "mean_difference": 2.0, "mean_absolute_difference_as_percent_of_the_mean_size": 15.7, "mean_absolute_difference_in_changes_between_members_as_percent_of_their_mean_size": 8.0}}}, {"quantity": "the mean static electronic polarisability, in Å³", "methods_and_checks": ["ωB97M-V without its VV10 term, in PySCF, with all electrons in x2c-TZVPPall and diffuse functions. The polarisability is the electronic part alone, from the dipole in small static fields. The check that follows covers only the members that are marked as within it. On 16 measured polarisabilities (of hydrides, halides, three metallocenes and OsO4), ωB97M-V is off by a mean of 0.31 Å³ (3.6%), which passes the limit of 6% that was set beforehand, as do its trends."], "members": [{"member": "CrF4 (X = F)", "ωB97M-V": 5.04}, {"member": "CrCl4 (X = Cl)", "ωB97M-V": 14.4}, {"member": "CrBr4 (X = Br)", "note": "In the reference determinant of B2GP-PLYP-D3(BJ), CrBr4 is a mixture of spins (⟨S²⟩ is 2.25, against 2.00 for a pure triplet), which makes B2GP-PLYP-D3(BJ) less sure.", "ωB97M-V": 19.3}]}]}